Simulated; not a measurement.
{"formula": "C6H24Br2N4O2", "space_group": "P2_1/c", "property": "band gap", "method": {"name": "HSE06, without phonons or spin–orbit coupling, but for the values that name the coupling", "program": "dft", "known_error": "In our tests on crystals of molecules or rare-gas atoms, HSE06's gap was 2 to 4.6 eV narrower than our G₀W₀'s and 3.8 narrower than one measured band gap, though 0.3 above one edge of absorption."}, "notes": ["Coordinates of k are in the reciprocal axes of the conventional cell."], "structure": {"cell": {"a": 4.596, "b": 10.77, "c": 13.252, "beta": 91.74}, "sites": [["C", "4e", 0.0824, 0.1027, 0.3126], ["C", "4e", 0.0969, 0.5123, 0.4558], ["C", "4e", 0.1026, 0.5707, 0.2804], ["H", "4e", -0.011, 0.6503, 0.0377], ["H", "4e", 0.1962, 0.1235, 0.1183], ["H", "4e", 0.2231, 0.0253, 0.3355], ["H", "4e", 0.2153, 0.1851, 0.3004], ["H", "4e", 0.2227, 0.071, 0.9383], ["H", "4e", 0.242, 0.5562, 0.0874], ["H", "4e", 0.2541, 0.5863, 0.4752], ["H", "4e", 0.2298, 0.0128, 0.7656], ["H", "4e", 0.2384, 0.7093, 0.1222], ["H", "4e", 0.2559, 0.6466, 0.2978], ["H", "4e", 0.2819, 0.5814, 0.6613], ["H", "4e", 0.4268, 0.6643, 0.7482], ["O", "4e", 0.384, 0.6632, 0.6758], ["N", "4e", 0.0809, 0.0449, 0.134], ["N", "4e", 0.1112, 0.6312, 0.1028], ["Br", "4e", 0.3925, 0.1625, 0.5809]], "relaxed_in": "r²SCAN+rVV10", "starting_structure": "a measured one from the Crystallography Open Database"}, "values": {"band_gap_eV": 6.03, "gap_type": "indirect", "valence_top_at": "zone-boundary point k = (0.5, 0, 0)", "conduction_bottom_at": "Γ", "least_direct_gap_eV": 6.17, "least_direct_gap_at": "Γ", "band_gap_with_spin_orbit_eV": 6.01}, "ground_state": {"method": "r²SCAN+rVV10", "program": "dft", "energy_above_hull_meV_per_atom": 80, "band_gap_eV": 5.07, "magnetic_order": "none"}, "notes_on_the_results": {"notes": ["The gap with spin–orbit coupling is HSE06's, less the 0.02 eV that the coupling takes from the gap in r²SCAN on this structure."]}, "run_times": {"this_property": ["HSE06 single point with band energies (76 atoms, 8 k-points, bands at 4 k-points): 60 s on 32 vCPUs (Intel Xeon).", "r²SCAN single point, 2 runs (76 atoms): 5 s (16 k-points) and 25 s (72 k-points) on 16 vCPUs.", "r²SCAN single point with band energies, 2 runs (76 atoms, 16 k-points): 11 s (bands at 20 k-points) and 25 s (bands at 54 k-points) on 16 vCPUs.", "r²SCAN+SOC single point with band energies (76 atoms, 16 k-points, with a search for the band edges over many further k-points): 16 s on 16 vCPUs (AMD EPYC).", "Together these used 54 vCPU-minutes.", "Of these, the runs added for a study of the band edges with spin–orbit coupling (methods run: r²SCAN, r²SCAN+SOC) used 22 vCPU-minutes.", "A calculation may also rest on runs that weren't added for it."]}}